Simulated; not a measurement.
{"formula": "NaPdPS4", "space_group": "I4/mcm", "property": "Seebeck coefficient against doping and temperature", "of": {"carriers": "electrons"}, "method": {"name": "Boltzmann equation at a constant relaxation time, on HSE06's bands with spin–orbit coupling, as our own script fitted them to its levels and r²SCAN's", "program": "The DFT code and BoltzTraP2 26.3.1", "known_error": "In our only tests with gaps over 1 eV in r²SCAN, on three oxides and TiCoSb, whose gaps reach 2.2 eV, it fell short of all 14 measured coefficients, typically by a third."}, "notes": ["BoltzTraP2 interpolated the bands from 204 k-points that symmetry leaves distinct, and misses further points near the edges by about 1 meV.", "Each mass is that of one parabolic band with as many electrons and the same conductivity or Seebeck coefficient.", "The values without an axis are for grains of all orientations side by side.", "While one sign of carrier conducts, the coefficient depends on how the relaxation time changes with energy, and not on its length. The second set of values has scattering in proportion to the density of states, which in doped crystals missed measurements by more, nearly always falling short, and sometimes had the wrong sign.", "The highest power factor is sought among the dopings of 10¹⁷ to 10²¹ per cm³ that give the coefficient the carriers' own sign, and leave the Fermi level within 0.5 eV of the gap.", "Doping only moves the Fermi level in the static crystal's bands, which is crude at 10²¹ per cm³. Phonon drag and polarons are left out, and whether the crystal can be so doped or so heated isn't calculated.", "The remaining notes are on the crystal's structure and ground state.", "The gap in r²SCAN is typically 20 to 30% too narrow, by our tests."], "values": {"net_doping_per_cm3": [1e+18, 1e+19, 1e+20, 1e+21], "seebeck_coefficient_microvolt_per_K": {"300 K": [-540, -344, -165, -44], "600 K": [-638, -440, -248, -83], "900 K": [-688, -489, -294, -113]}, "seebeck_coefficient_with_scattering_by_density_of_states_microvolt_per_K": {"300 K": [-474, -279, -108, -32], "600 K": [-576, -379, -192, -57], "900 K": [-634, -436, -244, -79]}, "seebeck_coefficient_by_axis_microvolt_per_K": {"a": {"300 K": [-539, -342, -163, -44], "600 K": [-636, -438, -246, -83], "900 K": [-688, -489, -294, -117]}, "c": {"300 K": [-542, -345, -166, -45], "600 K": [-639, -442, -249, -83], "900 K": [-688, -489, -293, -110]}}, "conductivity_over_relaxation_time_1e18_per_ohm_m_s": {"300 K": [0.053, 0.53, 5.1, 42], "600 K": [0.048, 0.48, 4.7, 40], "900 K": [0.044, 0.44, 4.3, 37]}, "conductivity_over_relaxation_time_by_axis_1e18_per_ohm_m_s": {"a": {"300 K": [0.031, 0.31, 3.0, 24], "600 K": [0.028, 0.28, 2.7, 23], "900 K": [0.025, 0.25, 2.5, 21]}, "c": {"300 K": [0.097, 0.97, 9.4, 78], "600 K": [0.088, 0.88, 8.7, 74], "900 K": [0.08, 0.8, 7.9, 69]}}, "fermi_level_above_the_conduction_band_bottom_eV": {"300 K": [-0.1, -0.03, 0.04, 0.21], "600 K": [-0.25, -0.13, 0.0, 0.2], "900 K": [-0.43, -0.25, -0.07, 0.19]}, "conductivity_mass_in_electron_masses": {"300 K": [0.53, 0.53, 0.55, 0.68], "600 K": [0.59, 0.59, 0.6, 0.71], "900 K": [0.65, 0.65, 0.66, 0.76]}, "seebeck_mass_in_electron_masses": {"300 K": [1.4, 1.4, 1.5, 1.5], "600 K": [1.5, 1.5, 1.5, 1.4], "900 K": [1.5, 1.5, 1.5, 1.4]}, "highest_power_factor_over_relaxation_time_1e10_W_per_m_K2_s": {"300 K": 15, "600 K": 36, "900 K": 54}, "doping_at_that_power_factor_per_cm3": {"300 K": 2e+20, "600 K": 3e+20, "900 K": 5e+20}, "seebeck_coefficient_at_that_power_factor_microvolt_per_K": {"300 K": -118, "600 K": -154, "900 K": -167}, "gap_of_these_bands_eV": 2.25}, "structure": {"cell": {"a": 7.35, "c": 12.362}, "sites": [["Na", "4a", 0, 0, 0.25], ["Pd", "4d", 0, 0.5, 0], ["P", "4b", 0, 0.5, 0.25], ["S", "16l", 0.1497, 0.6497, 0.1415]], "relaxed_in": "r²SCAN", "starting_structure": "a measured one from the Crystallography Open Database"}, "ground_state": {"method": "r²SCAN", "program": "dft", "energy_above_hull_meV_per_atom": 0, "magnetic_order": "none"}, "notes_on_the_results": {"notes": ["The bands are r²SCAN's, corrected by a fit to HSE06's own levels at 47 k-points. Near the edges the fit misses a point that is left out of it by about 8 meV, on average.", "The bands have a gap of 2.25 eV, against a gap of 1.35 eV in r²SCAN with spin–orbit coupling.", "Within 0.3 eV of their bottom, the conduction bands have minima at the zone-boundary point k = (0.5, 0.5, 0) (2 valleys) and at Γ (one valley, 0.13 eV higher). Here k is in the reciprocal axes of the conventional cell. Valleys with a barrier of under 15 meV between them count as one."]}, "run_times": {"this_property": ["r²SCAN+SOC single point with band energies, 6 runs (14 atoms, 3×3×3 k-mesh): from 5 s (bands at 4 k-points) to 39 s (bands at 122 k-points) on 16 vCPUs (AMD EPYC), summing to 1.8 min.", "Gaussian-process model of a hybrid's correction to the bands, 4 runs: 1 to 2 s each on 4 vCPUs (AMD EPYC), summing to 5 s.", "HSE06+SOC single point with band energies, 3 runs (14 atoms, 16 k-points, light settings): from 88 s (bands at 12 k-points) to 1.8 min (bands at 18 k-points) on 16 vCPUs (AMD EPYC), summing to 4.9 min.", "BoltzTraP2, band interpolation and Boltzmann transport (14 atoms, 10 bands, 204 irreducible k-points): 3 s on 4 vCPUs (AMD EPYC).", "BoltzTraP2, band interpolation and search for valleys (14 atoms, 10 bands, 204 irreducible k-points): 2 s on 4 vCPUs (AMD EPYC).", "Together these used 1.8 vCPU-hours."]}}